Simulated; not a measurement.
{"formula": "Ca2TeSe", "space_group": "R-3m", "property": "spin–orbit splittings at the band edges", "method": {"name": "r²SCAN with spin–orbit coupling", "program": "dft", "known_error": "In our tests on 11 semiconductors with no atom heavier than tellurium, r²SCAN's split-off energies were typically 5% under the measured ones (in Carrier and Wei, arXiv:cond-mat/0403409), while its gaps are usually too narrow, and its spin splittings have had only one test against measurement (Sakano et al., arXiv:1205.3005)."}, "notes": ["The bands, and so the gap, were made self-consistent with spin–orbit coupling, with no atom moved.", "The crystal has an inversion, which with time reversal keeps every level twofold, so no band's spins are split.", "Coordinates of k are in the reciprocal axes of the conventional cell.", "The remaining notes are on the crystal's structure and ground state.", "The gap in r²SCAN+rVV10 is typically 20 to 30% too narrow, by our tests.", "With spin–orbit coupling a gap in r²SCAN+rVV10 is usually too narrow, so it needn't be nearer the real one than the gap without."], "caution": "Some of these results are doubtful; see the notes after them.", "structure": {"cell": {"a": 4.328, "c": 21.281}, "sites": [["Ca", "6c", 0, 0, 0.2445], ["Te", "3a", 0, 0, 0], ["Se", "3b", 0, 0, 0.5]], "relaxed_in": "r²SCAN+rVV10", "starting_structure": "a calculated one from the Alexandria database"}, "values": {"r²SCAN_gap_without_the_coupling_eV": 1.91, "r²SCAN_gap_with_the_coupling_eV": 1.66, "valence_top_at": "Γ", "conduction_bottom_at": "zone-boundary point k = (0, 0.5, 1)", "valence_spin_splitting_meV": 0, "valence_spin_splitting_coefficient_α_eV_Å": 0, "conduction_spin_splitting_meV": 0, "conduction_spin_splitting_coefficient_α_eV_Å": 0}, "ground_state": {"method": "r²SCAN+rVV10", "program": "dft", "energy_above_hull_meV_per_atom": 21, "magnetic_order": "none"}, "notes_on_the_results": {"notes": ["Without the coupling, the valence edge at Γ has three levels within 305 meV. With it, the second pair of levels there lies 220 meV lower than the first, and the third 862 meV lower. The closest fit to one threefold level has a split-off energy of 705 meV. That doesn't count as a value, since levels so far apart may be unrelated, and fit by chance.", "Without the coupling, the conduction edge isn't a threefold level that lies clear of the other bands, so it gets no split-off energy."]}, "run_times": {"this_property": ["r²SCAN single point, 2 runs (4 atoms): 6 s (108 k-points) and 9 s (392 k-points) on 4 vCPUs (AMD EPYC).", "r²SCAN single point with band energies, 2 runs (4 atoms, 108 k-points): 5 s (bands at 8 k-points) and 8 s (bands at 68 k-points) on 4 vCPUs (AMD EPYC).", "r²SCAN+SOC single point with band energies (4 atoms, 108 k-points, with a search for the band edges over many further k-points): 9 s on 16 vCPUs (AMD EPYC).", "Together these used 4.3 vCPU-minutes."]}}